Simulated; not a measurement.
{"formula": "ZrO2", "space_group": "C2/m", "property": "refractive index and optical absorption", "method": {"name": "r²SCAN by independent particles, moved to HSE06's gap, without excitons, local fields, phonons or spin–orbit coupling", "program": "dft", "known_error": "In our tests on 54 crystals with direct gaps over 1.2 eV, it missed the refractive index measured below the gap by 3% on average, while Abbe numbers were about a quarter too high, and absorption near the edge was often only half the measured."}, "notes": ["The onsets share the error of HSE06's gap. In our tests on 19 crystals other than halides to which it gave over 6 eV, HSE06 missed the measured gap, mostly an edge of absorption, by 0.65 eV on average, and was usually too narrow.", "Coordinates of k are in the reciprocal axes of the conventional cell.", "The remaining notes are on the crystal's structure and ground state.", "The gap in r²SCAN is typically 20 to 30% too narrow, by our tests."], "structure": {"cell": {"a": 13.262, "b": 3.986, "c": 7.058, "beta": 107.15}, "sites": [["Zr", "4i", 0.101, 0, 0.2117], ["Zr", "4i", 0.1925, 0, 0.7875], ["O", "4i", 0.0589, 0, 0.8781], ["O", "4i", 0.1295, 0, 0.5044], ["O", "4i", 0.2604, 0, 0.146], ["O", "4i", 0.3559, 0, 0.7902]], "relaxed_in": "r²SCAN", "starting_structure": "a calculated one from the Alexandria database"}, "values": {"refractive_index_at_long_wavelengths": 1.93, "electronic_permittivity": 3.74, "refractive_index_at_589_nm": 1.97, "refractive_index_at_589_nm_by_polarisation": {"along b": 1.95, "at 4° from a": 1.95, "nearly perpendicular to the ab plane": 2.01}, "birefringence_at_long_wavelengths": 0.059, "birefringence_at_589_nm": 0.064, "abbe_number": 39, "onset_of_direct_absorption_at_1_per_μm_eV": 6.29, "onset_above_band_gap_eV": 0.26, "onset_of_direct_absorption_at_10_per_μm_eV": 6.38, "direct_absorption_at_589_nm_per_μm": 0, "efficiency_of_an_ideal_solar_cell_0.5_μm_thick_by_direct_absorption_percent": 0.0}, "measured": ["Measured on ZrO2 (tetragonal, P42/nmc): electronic permittivity 4.9 (orientation average).", "Measured on ZrO2 (phase not stated): electronic permittivity 4.8 (from refractive index squared).", "Measured on ZrO2 (tetragonal, P42/nmc): electronic permittivity 4.9 (average over directions).", "Measured on ZrO2 (phase not stated): refractive index 2.19 (average index).", "Measured on ZrO2 (phase not stated): refractive index 2.13.", "Measured on ZrO2 (phase not stated): refractive index 2.148 (at 633 nm, bulk).", "Measured on ZrO2 (phase not stated): refractive index 2.2 (average index).", "Measured on ZrO2 (phase not stated): size of the birefringence 0.07.", "Measured on ZrO2 (baddeleyite, P21/c): size of the birefringence 0.07 (single crystal, at 589 nm)."], "ground_state": {"method": "r²SCAN", "program": "dft", "energy_above_hull_meV_per_atom": 91, "magnetic_order": "none"}, "notes_on_the_results": {"notes": ["Every transition is moved up by 1.11 eV, which makes the least direct gap 6.29 eV, as in HSE06. The band gap in HSE06 is 6.03 eV, and without phonons nothing is absorbed between the two.", "The transition across r²SCAN's least direct gap, at a point near k = (0.33, 0, 0), is weak: its Kane energy 2|p|²/m is 0.66 eV, as a mean over polarisations. The first transition at that point whose mean Kane energy is 1 eV or more lies 0.24 eV higher. But absorption is strong just above that gap, so the transition across the least direct gap doesn't describe the edge.", "The polarisations' onsets lie close together: their spread, from where one reaches 1 per μm to where all do, is 0.07 eV.", "Up to 13 eV, the mean ε₂, smoothed by 0.1 eV, has peaks of 7.9 at 7.4 eV and 5.3 at 10.5 eV.", "The remaining notes are on the crystal's structure and ground state.", "The crystal lies 91 meV per atom above another structure of this formula, a measured one (COD 2300296) in space group P2_1/c."]}, "run_times": {"this_property": ["HSE06 single point with band energies (12 atoms, 36 k-points, bands at 11 k-points): 12 s on 16 vCPUs (Intel Xeon).", "r²SCAN single point with independent-particle optics (12 atoms, 108 k-points, 106 bands, k·p interpolation between the k-points): 1.9 min on 4 vCPUs (Intel Xeon).", "r²SCAN single point with independent-particle optics (12 atoms, 108 k-points, 1 k-point for the optics, 44 empty bands): 18 s on 4 vCPUs (Intel Xeon).", "Together these used 12 vCPU-minutes."]}}